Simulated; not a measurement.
{"formula": "Rb5UO6", "space_group": "C2/m", "property": "band gap", "method": {"name": "HSE06, without phonons or spin–orbit coupling", "program": "dft", "known_error": "We have no test on such magnets, and in our tests on 44 magnetic insulators of 3d metals HSE06 missed the measured gap by 0.7 eV on average."}, "notes": ["Whether the gap is direct is judged in the zone of the magnetic cell, which is twice as large as the crystal's primitive cell and folds its bands.", "Spin–orbit coupling, which is left out, may narrow this gap, as it does those of UO₃'s forms by 0.4 to 1.0 eV (Wei et al., 2025).", "Without it, HSE06's gaps for four of those are 0.3 to 1.3 eV wider than the measured ones.", "HSE06 with spin–orbit coupling isn't set up here for magnets.", "The remaining notes are on the crystal's structure and ground state.", "The ground state's two gaps alone don't show whether spin–orbit coupling has inverted the bands.", "r²SCAN can choose the wrong magnetic order, or give one to a crystal that really has none."], "structure": {"cell": {"a": 6.788, "b": 11.608, "c": 6.719, "beta": 109.93}, "sites": [["Rb", "2a", 0, 0, 0], ["Rb", "4g", 0, 0.3302, 0], ["Rb", "4h", 0, 0.1658, 0.5], ["U", "2d", 0, 0.5, 0.5], ["O", "4i", 0.3236, 0, 0.6968], ["O", "8j", 0.1886, 0.3764, 0.6974]], "relaxed_in": "r²SCAN", "starting_structure": "a calculated one from the Alexandria database"}, "values": {"band_gap_eV": 1.02, "gap_type": "indirect, but nearly direct", "least_direct_gap_eV": 1.03, "band_gap_with_spin_orbit_eV": null, "sizes_of_the_largest_moments_within_atomic_spheres_μB": {"O": 0.15}}, "ground_state": {"method": "r²SCAN", "program": "dft", "energy_above_hull_meV_per_atom": 39, "band_gap_eV": 0.22, "band_gap_with_spin_orbit_eV": 0.14, "magnetic_order": "antiferromagnetic", "kind_of_order_is_decided_in_this_method": false}, "notes_on_the_results": {"notes": ["The remaining notes are on the crystal's structure and ground state.", "The magnetic order is undecided, since the lowest states are too close to rank with confidence. Each spin is spread over several atoms or lies between them. The spin density's absolute value adds up to 1.21 μB per formula unit, and the moments within atomic spheres, without their signs, to 0.87. The state that counts as parallel spins has a net moment of 1.00 μB per formula unit."]}, "run_times": {"this_property": ["HSE06 single point with band energies, 2 runs (24 atoms, 18 k-points, bands at 5 k-points, spin-polarised): 11 to 14 min each on 16 vCPUs (Intel Xeon)."]}}